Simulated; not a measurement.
{"material": "amorphous SiO₂/largely crystalline HfO₂ with an oxide layer of Lu, at 3.6×10¹⁴ cations/cm²", "family": "thinner and thicker dipole layers between amorphous silica and largely crystalline hafnia", "design": {"dopant": "Lu", "codopant": null, "share": 50, "cations": 4}, "added_cations_1e14_per_cm2": {"Lu": 3.63}, "method": "Learned potentials made this structure. NEP89 quenched the two films, and PET-MAD relaxed them, and then, with every mass set to 25 u, melted the middle of the stack at 5000 K, held it at 3200 K for 4.5 ps, cooled it to 1400 K in 9 ps and then to 100 K, and relaxed it. r²SCAN at 500 eV (PAW, Γ point, dipole correction) then relaxed it for up to 12 steps, towards 0.12 eV/Å. Atoms tagged 0 stayed where the potentials put them, and those tagged 2 moved as one body. The undoped stacks' and crystalline oxides' values were calculated beforehand in the DFT code, with the same PAW files. A threshold shift is the vacuum step of a blank, which is the same stack with a layer of HfO₂, less this stack's. The blank's layer has as many cations as this one. What HSE06 adds to the blank is taken from a blank with eight. No cell was tested for whether bonds still join the silica to the hafnia.", "check_against_measurements": "At this dose the method failed its check. With La, Al and Y, mean shifts from the blank were 0.165 V off, where predicting no shift gives 0.166, though the three came out in the measured order. From the stack with no layer, which wasn't the check's zero, they were 0.05 V off. The measured values were interpolated or scaled from other doses, and the other elements and quantities are unchecked at this one. No measured shift was compared for Lu.", "limits": "There is no silicon channel, gate metal or fixed charge, and the layer was put at the interface by hand. The potentials have no explicit long-range electrostatics. PET-MAD's energies favour large dipoles more than r²SCAN's do, so it probably exaggerates differences between layers. The slab's free faces can set its gap. The melt's height is fixed by an assumed volume for each oxide, which the added thickness mostly repeats.", "note": "This is one small glass. Its step scatters from glass to glass by 0.6 to 1.2 V, depending on the layer, so only the mean of many is a prediction. A state's shares are as the DFT code divides it among the atoms, and another division would give other shares.", "zero_of_the_shifts": "The blank only adds HfO₂ to HfO₂, which should shift nothing, yet its vacuum step lies 0.21 ± 0.05 V from that of the stack with no layer, for an unknown cause. So the zero of these shifts is unsure by about that much, and those from the blank were mostly more negative than the measured ones. This layer's mean shift is negative from the blank and positive from the stack with no layer, so the calculation doesn't show which way it moves a threshold.", "threshold_shift_of_all_cells_V": {"mean": -0.047, "standard_error": 0.087, "cells": 128, "mean_from_the_stack_with_no_layer": 0.166}, "r2SCAN": {"vacuum_step_hafnia_less_silica_eV": -1.469, "slab_gap_eV": 4.477, "highest_filled_state_shares": {"O": 0.95, "Si": 0.02, "Hf": 0.01, "Lu": 0.01}, "lowest_empty_state_shares": {"O": 0.43, "Si": 0.0, "Hf": 0.54, "Lu": 0.03}, "threshold_shift_V": 0.47, "largest_force_left_eV_per_angstrom": 0.076, "dopants": {"Lu": {"effective_coordination_number": 5.78, "oxygen_bond_angstrom": 2.245, "share_of_its_oxygens_on_Si": 0.43, "share_of_its_oxygens_on_Hf": 0.67}}, "Si_O_Si_bridges": 46, "oxygens_on_one_Si": 6, "O_O_bonds": 0}, "structure_from_the_learned_potentials": {"cell_angstrom": [10.5, 10.5, 28.0], "elements": "O O Si O O O O Si Si O O Si O O O Si O O Si Si Si O O Si O O O Si O O Si Si O O O O O Si Si O O O Si Si O O Si O O Si O O O O O O O O O Si O Si Si O O O O Si Si O O Si O Hf O Hf O Hf Hf O O Hf Hf O O O O Hf O O O O O O O Hf O Hf O Hf O Hf O O Hf O O Hf O O O Hf O Hf O O O O O Hf O O O Hf O O O O Hf Hf O Hf Hf Hf O O O Hf O O O O O Hf Lu O O Lu Lu O O O Lu O", "tags": "0111010001010011100100100000110011000100101011101110101000011010111101111122111211212222112221121111121221112222222211111211121212211212222112221111111111", "positions_angstrom": [[2.293, 9.936, 7.321], [7.824, 0.412, 9.993], [5.114, 6.709, 12.469], [3.612, 2.298, 9.753], [10.026, 10.475, 7.526], [7.753, 9.364, 12.465], [7.614, 9.796, 6.217], [3.198, 8.731, 6.727], [0.568, 2.601, 8.794], [3.67, 2.059, 12.339], [9.346, 1.275, 5.429], [3.744, 1.22, 10.956], [1.461, 1.271, 8.802], [9.196, 4.045, 5.561], [8.081, 2.337, 11.618], [6.478, 6.145, 9.935], [6.765, 6.903, 12.884], [6.15, 9.936, 8.373], [1.002, 10.329, 8.22], [9.964, 4.677, 13.412], [3.392, 6.002, 7.603], [3.493, 7.612, 7.879], [8.194, 2.5, 16.782], [0.441, 7.893, 5.926], [5.853, 1.203, 6.411], [0.282, 7.858, 7.568], [1.754, 5.787, 7.669], [6.083, 5.442, 6.868], [7.443, 7.422, 10.355], [5.129, 0.395, 10.681], [0.398, 6.431, 8.378], [9.341, 2.633, 6.35], [7.107, 4.723, 10.472], [5.862, 3.487, 12.456], [2.081, 8.043, 5.654], [0.166, 2.857, 7.252], [4.703, 9.292, 6.245], [3.12, 3.849, 9.795], [6.062, 10.117, 6.756], [10.09, 9.16, 5.345], [3.429, 3.429, 14.21], [6.029, 2.026, 8.872], [4.211, 3.842, 12.763], [9.2, 10.286, 6.121], [0.906, 9.408, 9.546], [1.501, 3.77, 9.447], [1.054, 9.951, 11.063], [9.614, 5.577, 7.783], [0.877, 8.476, 11.889], [7.332, 3.785, 11.825], [9.745, 2.369, 9.686], [6.267, 6.156, 8.311], [4.531, 5.451, 13.25], [4.55, 5.86, 6.402], [7.582, 5.163, 16.694], [10.116, 6.56, 5.414], [7.469, 5.895, 6.095], [5.995, 3.833, 6.872], [8.076, 2.392, 7.33], [6.276, 0.557, 9.539], [4.454, 8.097, 12.928], [9.087, 5.544, 6.206], [8.946, 1.361, 10.659], [3.85, 4.76, 8.572], [2.493, 0.168, 11.163], [0.468, 5.639, 12.451], [5.153, 6.488, 10.836], [0.179, 6.96, 11.562], [6.465, 2.39, 7.354], [10.104, 0.314, 11.279], [0.335, 6.614, 9.985], [7.688, 7.881, 11.901], [9.46, 8.476, 15.131], [4.697, 0.843, 18.409], [4.657, 0.631, 20.645], [8.149, 1.893, 22.224], [6.498, 1.993, 18.746], [1.265, 5.775, 18.432], [2.267, 1.529, 14.001], [6.395, 3.044, 22.653], [0.738, 7.591, 17.627], [4.616, 5.809, 18.547], [9.895, 4.478, 21.122], [3.09, 7.073, 18.355], [4.656, 5.881, 20.64], [9.902, 0.602, 22.599], [1.146, 0.636, 20.641], [4.651, 7.14, 22.222], [2.899, 9.967, 18.998], [9.625, 5.379, 14.848], [9.905, 8.294, 22.651], [8.152, 8.609, 20.838], [4.654, 8.608, 20.833], [6.16, 7.171, 18.482], [2.93, 1.954, 18.317], [4.65, 1.893, 22.224], [4.631, 9.672, 17.052], [1.25, 0.918, 18.533], [1.315, 4.594, 16.871], [4.477, 9.001, 14.693], [9.882, 10.028, 18.956], [1.147, 1.893, 22.223], [1.539, 2.078, 15.802], [1.146, 3.36, 20.832], [1.148, 7.144, 22.218], [4.98, 2.068, 16.747], [6.444, 4.621, 18.995], [6.441, 3.378, 17.236], [6.406, 0.602, 22.596], [4.649, 3.355, 20.83], [2.898, 5.851, 22.584], [9.902, 9.73, 21.125], [8.145, 5.886, 20.641], [2.898, 4.474, 21.119], [8.146, 3.359, 20.834], [1.141, 5.884, 20.638], [3.422, 4.337, 11.311], [2.929, 4.658, 19.042], [8.39, 7.582, 17.356], [6.552, 8.824, 17.403], [10.181, 2.086, 18.263], [2.899, 8.291, 22.65], [0.889, 0.243, 13.459], [2.621, 8.706, 17.339], [3.671, 0.263, 14.504], [6.4, 5.851, 22.597], [4.81, 4.734, 16.906], [6.399, 8.292, 22.655], [9.887, 9.001, 17.05], [6.405, 9.726, 21.127], [8.157, 0.635, 20.643], [8.357, 1.122, 18.437], [7.996, 5.946, 18.485], [6.398, 4.478, 21.124], [6.262, 8.203, 15.481], [9.897, 3.045, 22.651], [2.899, 0.602, 22.592], [8.151, 7.141, 22.226], [2.898, 3.042, 22.649], [3.036, 8.07, 15.542], [6.333, 9.993, 19.023], [1.151, 8.61, 20.828], [9.896, 5.852, 22.594], [2.902, 9.726, 21.125], [3.158, 3.364, 16.481], [8.459, 4.579, 12.711], [0.126, 3.278, 13.842], [10.252, 3.34, 16.065], [9.745, 9.485, 13.326], [1.13, 10.101, 16.952], [8.121, 10.18, 17.033], [9.837, 5.128, 18.878], [8.014, 6.744, 15.189], [9.238, 7.396, 12.204]]}, "structure_after_r2SCAN": {"cell_angstrom": [10.5, 10.5, 28.0], "elements": "O O Si O O O O Si Si O O Si O O O Si O O Si Si Si O O Si O O O Si O O Si Si O O O O O Si Si O O O Si Si O O Si O O Si O O O O O O O O O Si O Si Si O O O O Si Si O O Si O Hf O Hf O Hf Hf O O Hf Hf O O O O Hf O O O O O O O Hf O Hf O Hf O Hf O O Hf O O Hf O O O Hf O Hf O O O O O Hf O O O Hf O O O O Hf Hf O Hf Hf Hf O O O Hf O O O O O Hf Lu O O Lu Lu O O O Lu O", "tags": "0111010001010011100100100000110011000100101011101110101000011010111101111122111211212222112221121111121221112222222211111211121212211212222112221111111111", "positions_angstrom": [[2.293, 9.936, 7.321], [7.907, 0.421, 9.837], [5.183, 6.74, 12.378], [3.673, 2.305, 9.687], [10.026, 10.475, 7.526], [7.779, 9.341, 12.28], [7.614, 9.796, 6.217], [3.198, 8.731, 6.727], [0.568, 2.601, 8.794], [3.708, 2.076, 12.244], [9.346, 1.275, 5.429], [3.855, 1.216, 10.873], [1.461, 1.271, 8.802], [9.196, 4.045, 5.561], [8.018, 2.269, 11.562], [6.54, 6.102, 9.891], [6.852, 6.859, 12.77], [6.15, 9.936, 8.373], [1.002, 10.329, 8.22], [10.104, 4.636, 13.221], [3.392, 6.002, 7.603], [3.493, 7.612, 7.879], [8.354, 2.708, 16.432], [0.441, 7.893, 5.926], [5.853, 1.203, 6.411], [0.282, 7.858, 7.568], [1.754, 5.787, 7.669], [6.083, 5.442, 6.868], [7.56, 7.346, 10.254], [5.292, 0.456, 10.731], [0.398, 6.431, 8.378], [9.341, 2.633, 6.35], [7.144, 4.667, 10.392], [5.918, 3.55, 12.446], [2.081, 8.043, 5.654], [0.166, 2.857, 7.252], [4.703, 9.292, 6.245], [3.135, 3.832, 9.752], [6.062, 10.117, 6.756], [10.09, 9.16, 5.345], [3.443, 3.482, 14.07], [6.029, 2.026, 8.872], [4.262, 3.912, 12.661], [9.2, 10.286, 6.121], [0.911, 9.488, 9.606], [1.518, 3.756, 9.449], [1.205, 10.079, 11.154], [9.614, 5.577, 7.783], [0.928, 8.48, 11.859], [7.378, 3.76, 11.75], [9.731, 2.481, 9.679], [6.267, 6.156, 8.311], [4.551, 5.517, 13.17], [4.55, 5.86, 6.402], [7.76, 5.39, 16.339], [10.116, 6.56, 5.414], [7.469, 5.895, 6.095], [5.995, 3.833, 6.872], [8.076, 2.392, 7.33], [6.34, 0.564, 9.51], [4.613, 8.189, 12.737], [9.087, 5.544, 6.206], [8.955, 1.388, 10.57], [3.85, 4.76, 8.572], [2.742, 0.061, 10.906], [0.59, 5.624, 12.316], [5.222, 6.474, 10.765], [0.263, 6.993, 11.526], [6.465, 2.39, 7.354], [10.084, 0.382, 11.184], [0.335, 6.634, 9.961], [7.762, 7.839, 11.776], [9.685, 8.594, 14.84], [4.914, 1.086, 18.035], [4.887, 0.926, 20.246], [8.379, 2.188, 21.824], [6.682, 2.273, 18.392], [1.483, 6.032, 18.079], [2.331, 1.646, 13.862], [6.625, 3.339, 22.253], [0.976, 7.809, 17.263], [4.835, 6.094, 18.156], [10.126, 4.774, 20.722], [3.288, 7.345, 18.107], [4.887, 6.176, 20.24], [10.132, 0.897, 22.199], [1.376, 0.931, 20.241], [4.881, 7.435, 21.822], [3.106, 10.24, 18.579], [9.791, 5.384, 14.632], [10.135, 8.589, 22.251], [8.383, 8.904, 20.438], [4.884, 8.903, 20.433], [6.377, 7.429, 18.104], [3.169, 2.217, 18.05], [4.88, 2.188, 21.824], [4.892, 9.887, 16.706], [1.471, 1.19, 18.022], [1.501, 4.842, 16.536], [4.706, 9.174, 14.446], [10.113, 10.28, 18.556], [1.377, 2.189, 21.823], [1.656, 2.181, 15.756], [1.376, 3.655, 20.432], [1.379, 7.439, 21.818], [5.16, 2.297, 16.389], [6.637, 4.883, 18.613], [6.616, 3.616, 16.865], [6.636, 0.898, 22.196], [4.879, 3.65, 20.43], [3.129, 6.146, 22.184], [10.132, 10.026, 20.725], [8.375, 6.181, 20.241], [3.128, 4.769, 20.719], [8.377, 3.654, 20.434], [1.371, 6.179, 20.238], [3.46, 4.362, 11.247], [3.168, 4.898, 18.619], [8.625, 7.815, 17.066], [6.811, 9.064, 17.032], [10.344, 2.33, 17.951], [3.13, 8.586, 22.25], [1.194, 0.232, 12.862], [2.84, 8.91, 16.999], [3.66, 0.344, 14.388], [6.63, 6.146, 22.198], [5.005, 4.99, 16.528], [6.63, 8.588, 22.255], [10.11, 9.204, 16.725], [6.635, 10.021, 20.727], [8.387, 0.931, 20.243], [8.518, 1.336, 18.071], [8.203, 6.177, 18.12], [6.628, 4.773, 20.724], [6.534, 8.424, 15.133], [10.127, 3.34, 22.251], [3.13, 0.897, 22.192], [8.381, 7.436, 21.826], [3.128, 3.338, 22.25], [3.415, 8.092, 15.326], [6.64, 10.297, 18.621], [1.382, 8.906, 20.428], [10.126, 6.147, 22.194], [3.133, 10.022, 20.725], [3.318, 3.63, 16.303], [8.589, 4.521, 12.557], [0.288, 3.238, 13.658], [10.397, 3.546, 15.913], [9.767, 9.592, 13.049], [1.348, 10.259, 16.515], [8.367, 10.418, 16.615], [10.051, 5.356, 18.488], [8.235, 6.888, 14.836], [9.296, 7.375, 12.199]]}, "run_times": ["melt and quench of 2 cells with the learned potential PET-MAD, 64 runs (154 atoms): 1,735 to 4,875 s each on 4 vCPUs (AMD EPYC, Intel Xeon).", "r²SCAN relaxation, 128 runs (154 atoms): 93 to 988 s each on 16 vCPUs (AMD EPYC, Intel Xeon).", "HSE06 single point, 4 runs (154 atoms): 385 to 633 s each on 16 vCPUs (AMD EPYC, Intel Xeon)."]}